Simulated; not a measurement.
{"property": "XPS core-level shifts at a defect", "host": "β-Ga₂O₃", "formula": "Ga2O3", "space_group": "C2/m", "defect": "Ca on a site of Ga next to a vacancy of O", "symbol": "Ca_Ga–v_O(-1)", "charge": -1, "series": ["Core-level shifts of Ca in β-Ga₂O₃", "Core-level shifts of the host's atoms around a guest on a site of Ga next to a vacancy of O in β-Ga₂O₃"], "method": "Every value is calculated by DFT, and not measured, in the plane-wave PAW program VASP 6.6.1. The cell has 170 sites, on a lattice from r²SCAN in our DFT code, with one mean-value k-point, a cutoff of 410 eV, a finer grid for the density than usual and the PAW files Ca_sv, Ga_d_GW and O. The start is the lowest state of this charge in an earlier search of many sites, shapes and spins, in r²SCAN and HSE06. Its relaxation is in the meta-GGA r²SCAN, as a closed shell. That state's bonds, charges and core levels are used to choose at most three atoms, within 5.5 Å of the defect. On that structure, r²SCAN, the screened hybrid HSE06 and the GGA PBEsol give each one's binding energy as the difference of two total energies (ΔSCF), without and with a whole core hole. Its electron leaves the cell, the valence electrons relax, and the atoms and the other core electrons are held. The hole has no spin, and there is no spin–orbit coupling. Such an energy holds a constant of the PAW file, so only its shift is given, from a reference in the same supercell. Our own code aligns each cell with the perfect one by its far atoms' core levels, and takes out the potential of a charged defect's images, as Kumagai and Oba's point charges (Phys. Rev. B 89, 195205) in the crystal's calculated static permittivity. Bader charges are from critic2, with the smooth valence density summed in the whole density's basins, so they can differ from all-electron ones. The warm-ups start from neutral atoms' density, which in a charged cell draws a harmless warning from VASP's mixer (BRMIX).", "definitions": "A positive shift is to a higher binding energy. It's that between two peaks of one sample, with one Fermi level, in the limit of few defects. A defect that moves the Fermi level also moves all the peaks together, which isn't counted. A charged defect's own potential is counted, with no screening by free carriers or by a nearby defect of the other sign. The initial-state part is from the Kohn–Sham core level in the ground state, and the screening part is the rest, which is negative where the electrons screen the hole better than at the reference. The final state is the one that an SCF with a closed shell reached, and there are no satellites, widths or intensities. Few atoms lie beside a dilute defect, so a shift doesn't show that its peak could be seen. A small v is a vacancy.", "lab_check": "This method missed its lab check, whose mark was a mean miss of 25%. On 36 shifts of a host's atom with one or two known bonds changed, r²SCAN's mean miss was 0.63 eV, or 56% of the measured shifts' mean size (59% in HSE06 and 52% in PBEsol). Of the 34 that were measured at 0.3 eV or more, it gave 33 the right sign and 1 almost no shift, but it gave the smaller shift of Si–H in silicon the wrong sign. All are lines of O, C, Si, Ge or As, so no metal's line was checked, and none was measured at a lone defect in a bulk crystal. They are of the same bond at a surface, at an interface or in a film, where its strain, screening and charge differ. Our shift was too large in 13 of the 14 where our defect was charged (mostly O–H), and too small in 15 of the 22 where it was neutral. On 6 shifts between two forms of a guest, mostly in heavily doped or implanted samples, r²SCAN's mean miss was 2.55 eV (89%), with every sign right. Most of that miss is from two shifts in SiO₂ between forms of opposite charge, which it made about 2.5 times too large.", "known_error": "In our tests in r²SCAN, a cell about twice as large moved 35 shifts at 16 charged defects by a mean 0.02 eV (1.5% of their mean size) and at most 0.08, and 12 shifts at 6 neutral ones by a mean 0.04 eV (6%) and at most 0.15, at a deep defect in silicon. A cutoff of 600 eV with harder PAW files for the light elements moved 20 shifts by a mean 0.01 eV (0.7%). Like atoms' core levels in the perfect cells differ by up to 0.04 eV, and mostly by under 0.01, so a shift of under 0.1 eV means little. Searching 61 defects again, with three times the random moves, found a lower state at 7 of their 183 stable charges (4%).", "notes": ["Any electrons in the empty site are counted in its neighbours' Bader charges, and can be shared out unevenly among like atoms, so only their sum is reliable."], "lines": [{"line": "Ca 2p", "atom": "Ca1", "which": "the defect's own Ca", "neighbours_in_r²SCAN": "5 O at 2.20 to 2.29 Å", "Bader_charge_in_r²SCAN_e": 1.53, "against": "the line of Ca_Ga(-1) in the same crystal", "shift_eV": {"r²SCAN": 0.59, "HSE06": 0.61, "PBEsol": 0.55}, "agreement_between_methods": "The three methods agree on the sign. They span 0.06 eV, or 10% of their mean size.", "parts_in_r²SCAN_eV": {"initial_state": 0.83, "screening": -0.24}, "alignment_and_images_included_in_r²SCAN_eV": -0.02, "reference_sites_in_r²SCAN": [{"neighbours": "6 O at 2.16 to 2.32 Å", "Bader_charge_e": 1.55}]}, {"line": "O 1s", "atom": "O4", "which": "the O whose bonds the defect changes most, or one of several such, which is on or near a site of its own, 2.2 Å from the nearest part of the defect", "neighbours_in_r²SCAN": "2 Ga at 1.80 to 1.90 Å and 1 Ca at 2.20 Å", "Bader_charge_in_r²SCAN_e": -1.32, "against": "the line of O on the same kind of site in the perfect crystal", "shift_eV": {"r²SCAN": -1.0, "HSE06": -1.02, "PBEsol": -0.96}, "shift_from_the_mean_line_of_all_its_sites_eV": {"r²SCAN": -1.23, "HSE06": -1.25, "PBEsol": -1.18}, "agreement_between_methods": "The three methods agree on the sign. They span 0.06 eV, or 6% of their mean size.", "parts_in_r²SCAN_eV": {"initial_state": -1.04, "screening": 0.04}, "alignment_and_images_included_in_r²SCAN_eV": -0.3, "reference_sites_in_r²SCAN": [{"share": 0.33, "neighbours": "4 Ga at 1.87 to 2.08 Å", "Bader_charge_e": -1.31, "shift_from_the_mean_eV": 0.1}, {"share": 0.33, "neighbours": "3 Ga at 1.84 to 1.94 Å", "Bader_charge_e": -1.3, "shift_from_the_mean_eV": 0.12}, {"is_this_atom's": true, "share": 0.33, "neighbours": "3 Ga at 1.84 to 1.94 Å", "Bader_charge_e": -1.3, "shift_from_the_mean_eV": -0.22}]}, {"line": "Ga 2p", "atom": "Ga2", "which": "the Ga whose bonds the defect changes most, or one of several such, which is on or near a site of its own, 1.6 Å from the nearest part of the defect", "neighbours_in_r²SCAN": "3 O at 1.87 to 1.91 Å and 1 Ga at 2.53 Å", "Bader_charge_in_r²SCAN_e": 1.28, "against": "the line of Ga on the same kind of site in the perfect crystal", "shift_eV": {"r²SCAN": -0.59, "HSE06": -0.6, "PBEsol": -0.55}, "shift_from_the_mean_line_of_all_its_sites_eV": {"r²SCAN": -0.54, "HSE06": -0.55, "PBEsol": -0.48}, "agreement_between_methods": "The three methods agree on the sign. They span 0.05 eV, or 9% of their mean size.", "parts_in_r²SCAN_eV": {"initial_state": -0.11, "screening": -0.48}, "alignment_and_images_included_in_r²SCAN_eV": -0.3, "reference_sites_in_r²SCAN": [{"is_this_atom's": true, "share": 0.5, "neighbours": "4 O at 1.84 to 1.87 Å", "Bader_charge_e": 1.91, "shift_from_the_mean_eV": 0.04}, {"share": 0.5, "neighbours": "6 O at 1.94 to 2.08 Å", "Bader_charge_e": 2.0, "shift_from_the_mean_eV": -0.04}]}], "structure_in_r²SCAN": {"shape": "One Ca lies on a 6-fold site of Ga, with 5 O at 2.20 to 2.29 Å. A 3-fold site of O is empty, 1.81 Å from the Ca. Of the host's other atoms, these have drawn together: Ga–Ga from 3.04 to 2.53 Å. The empty site of O is of kind 2 of 3, which has 3 Ga at 1.84 to 1.94 Å in the perfect crystal. The site of Ga that holds Ca is of kind 2 of 2, which has 6 O at 1.94 to 2.07 Å in the perfect crystal.", "largest_force_eV_per_Å": 0.04, "triplet_above_the_closed_shell_at_this_structure_and_k_point_eV": 3.31, "nearest_and_most_shifted_atoms": {"columns": "atom, x, y and z (Å from the defect's middle), Bader charge (e), and initial-state shift (eV; Ca 2p, Ga 2p and O 1s) from its own site in the perfect crystal, or for one of the defect's own atoms from its reference", "rows": ["Ca1 0.896 -0.001 0.132 +1.53 +0.83", "Ga2 -1.894 1.265 -0.434 +1.28 -0.11", "Ga3 -1.898 -1.267 -0.431 +1.29 -0.12", "O4 1.506 -1.739 -1.063 -1.32 -1.04", "O5 1.508 1.735 -1.067 -1.33 -1.04", "O6 3.015 0.000 0.984 -1.32 -0.82", "O7 0.873 1.687 1.677 -1.33 -0.78", "O8 0.872 -1.686 1.681 -1.33 -0.79", "O9 -1.411 0.000 2.474 -1.32 -0.01", "O10 -0.079 -0.002 -2.889 -1.32 -0.04", "O11 -0.922 2.890 -0.154 -1.30 -0.34", "O12 -0.925 -2.890 -0.149 -1.29 -0.35", "O13 -2.385 -1.511 -2.219 -1.30 -0.41", "O14 -3.242 1.522 0.894 -1.31 -0.41", "O15 -2.385 1.513 -2.221 -1.30 -0.42", "O16 -3.245 -1.522 0.895 -1.31 -0.42", "Ga17 1.009 3.061 0.195 +1.99 -0.48", "Ga18 1.007 -3.063 0.202 +1.99 -0.48"]}, "references": {"Ca_Ga(-1)": "One Ca lies on a 6-fold site of Ga, with 6 O at 2.16 to 2.32 Å. The site of Ga that holds Ca is of kind 2 of 2, which has 6 O at 1.94 to 2.07 Å in the perfect crystal."}, "primitive_cell_Å": ["0.0000 3.0398 0.0000", "-1.3888 0.0000 5.6410", "6.1283 -1.5199 0.0022"], "supercell_matrix": [[-2, -2, -1], [-4, 1, 0], [1, -1, -2]], "nearest_image_Å": 12.6}, "run_times": ["r²SCAN relaxation in VASP, with core levels and a triplet's single point, 2 runs (169 to 170 atoms): 2,406 to 3,295 s each on 16 vCPUs (AMD EPYC).", "r²SCAN relaxation of the perfect cell in VASP, with core levels (170 atoms): 1,010 s on 16 vCPUs (AMD EPYC).", "r²SCAN single point in VASP, and its Bader charges in critic2, 3 runs (169 to 170 atoms): 614 to 747 s each on 16 vCPUs (AMD EPYC, Intel Xeon).", "r²SCAN single points without a core hole and with each, in VASP, from a semilocal warm-up, 4 runs (169 to 170 atoms): 704 to 2,180 s each on 16 vCPUs (AMD EPYC, Intel Xeon).", "HSE06 single point without a core hole, in VASP, from a semilocal warm-up, 3 runs (169 to 170 atoms): 2,408 to 3,386 s each on 16 vCPUs (AMD EPYC, Intel Xeon).", "HSE06 single point with a core hole, in VASP, from a semilocal warm-up, 9 runs (169 to 170 atoms): 1,899 to 3,602 s each on 16 vCPUs (AMD EPYC, Intel Xeon).", "PBEsol single points without a core hole and with each, in VASP, from a semilocal warm-up, 4 runs (169 to 170 atoms): 655 to 1,262 s each on 16 vCPUs (AMD EPYC, Intel Xeon).", "PBEsol single point without a core hole, in VASP, from a semilocal warm-up (170 atoms): 371 s on 16 vCPUs (AMD EPYC)."]}